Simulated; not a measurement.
{"formula": "LaAu3Ga7", "space_group": "R-3c", "property": "orbital make-up of the electronic states", "method": {"name": "r²SCAN, with Löwdin's projections of the states", "program": "our DFT code", "known_error": "In our tests on 61 crystals, our DFT code and VASP agreed within 0.05 eV on a centre and 1 point on a share nine times in ten, but another choice of orbitals often changes a share by 10 to 60% of itself, and typically moves a centre by 0.1 eV, or by 0.3 for an early metal's d and 0.7 for a metal's p."}, "notes": ["Our DFT code projects the states on free atoms' orbitals, made orthogonal by Löwdin's method, and our own script averages over energy, so counts and shares are approximate.", "A shell's centre is the mean energy of the middle 80% of its filled states, over all its element's atoms, and its marks are the means around their 10% and 90% points. Its count includes its share of the bonds, so a formally empty shell has one too.", "Energies are from the Fermi level, and states are counted down to −12 eV, or −17 for La 5d, Ga 4s and Ga 4p. A shell may have gaps between its marks, so its centre is a mean and needn't be a level. Weight in a distant band can pull a mark far out, and the centre too.", "Densities of states are of both spins, and are converged to about 5%, except beside narrow peaks and in dips. Those at the Fermi level are averaged over about 0.1 eV, so beside a steep edge they take in its tail.", "The rest of the states lies in shells that aren't named, such as most elements' outer s, or in no orbital, as between the atoms. Most metals' empty p shells aren't projected on, so their neighbours' counts and shares take in part of that weight.", "The d shell of La is wide enough to take in part of the neighbours' states, so its weight in the filled states and at the Fermi level can be too high.", "The f shell of La is empty in the free atom, so its count is mixed in from other states, and its weight in the filled states and at the Fermi level depends much on the projection.", "These states are calculated without spin–orbit coupling, which would split Au 5d."], "structure": {"cell": {"a": 8.241, "c": 21.061}, "sites": [["La", "6b", 0, 0, 0], ["Au", "18e", 0.3135, 0, 0.25], ["Ga", "6a", 0, 0, 0.25], ["Ga", "36f", 0.0126, 0.2041, 0.1351]], "relaxed_in": "r²SCAN", "starting_structure": "a calculated one from the Alexandria database"}, "values": {"filled_shells": {"La 5d": {"electrons_per_atom": 2.3, "centre_eV": -2.8, "lower_mark_eV": -7.5, "upper_mark_eV": -0.4}, "La 4f": {"electrons_per_atom": 0.2, "centre_eV": -2.04, "lower_mark_eV": -5.8, "upper_mark_eV": -0.2}, "Au 5d": {"electrons_per_atom": 9.4, "centre_eV": -5.58, "lower_mark_eV": -6.8, "upper_mark_eV": -4.2}, "Ga 4s": {"electrons_per_atom": 1.2, "centre_eV": -6.2, "lower_mark_eV": -9.8, "upper_mark_eV": -1.6}, "Ga 4p": {"electrons_per_atom": 2.1, "centre_eV": -3.69, "lower_mark_eV": -8.5, "upper_mark_eV": -0.6}}, "states_at_the_fermi_level_per_eV_per_atom": 0.2, "mean_states_per_eV_per_atom_in_ranges_from_the_fermi_level": {"−1.5 to 0 eV": 0.42, "−0.3 to 0 eV": 0.3, "0 to 0.3 eV": 0.15, "0 to 1.5 eV": 0.28}, "shares_at_the_fermi_level_percent": {"Ga 4p": 56, "La 5d": 14, "Ga 4s": 13, "Au 5d": 6, "La 4f": 3, "the rest": 8}, "states_at_the_fermi_level_per_eV_per_atom_of_its_element": {"La 5d": 0.31, "La 4f": 0.065, "Au 5d": 0.047, "Ga 4s": 0.042, "Ga 4p": 0.17}}, "ground_state": {"method": "r²SCAN", "program": "our DFT code", "energy_above_hull_meV_per_atom": 11, "magnetic_order": "none"}, "notes_on_the_results": {"notes": ["Within 1.5 eV of the Fermi level the density of states, per eV and atom and averaged over about 0.1 eV, is highest (0.50) at −1.15 eV. It stays above half of that from −2.48 to −0.08 eV, which reaches beyond those 1.5 eV. Within 1.5 eV of the Fermi level it is lowest (0.11) at +0.35 eV."]}, "run_times": {"this_property": ["Our DFT code, r²SCAN single point with density of states (22 atoms, 6×6×6 k-mesh, 10×10×10 k-mesh for the density of states): 56 s on 16 vCPUs (AMD EPYC)."]}}